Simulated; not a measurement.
{"material": "amorphous C₄₂N₂₈Si₂₅H₅ at 2.903 g/cm³", "nominal_atomic_percent": {"C": 42.0, "H": 5.0, "N": 28.0, "Si": 25.0}, "how_its_cells_were_made": "Learned potentials (NEPs) cooled 6 melts of about 104 atoms (starting temperature 4000 K) at 8.8 to 35 K/ps, at the stated density. Of several coolings of each, the amorphous one of lowest energy was annealed by the learned potential PET-MAD. The amorphous ones were 4 from NEP89. VASP, in r²SCAN+rVV10 without spin, then relaxed each glass's atoms at 0 K. Springs hindered gas molecules from forming while it was hot. The density is an input. So fast a quench leaves far more dangling bonds than a real film has, and the composition may really crystallise or unmix.", "caution": "Some of these results are doubtful; see the notes after them.", "cell": "Number 4 of 4. One cell's values scatter about the glass's.", "atoms_in_the_cell": {"C": 44, "H": 5, "N": 29, "Si": 26}, "structure": {"method": "A learned potential's quench, last relaxed in r²SCAN+rVV10 by our DFT code.", "cubic_cell_side_angstrom": 9.848, "positions_angstrom": {"C": [[3.61, 5.25, 8.33], [5.38, 6.99, 4.77], [4.27, 5.24, 3.58], [9.37, 9.06, 2.62], [2.43, 3.89, 3.13], [6.78, 8.38, 6.07], [8.07, 8.77, 6.24], [2.21, 4.09, 6.67], [0.92, 4.26, 7.36], [7.58, 5.07, 4.9], [9.82, 4.59, 6.16], [7.21, 8.36, 3.54], [8.58, 8.8, 3.85], [1.11, 6.03, 4.36], [4.01, 4.54, 4.75], [4.89, 6.47, 3.58], [8.57, 6.1, 4.71], [2.02, 3.54, 5.44], [3.58, 5.34, 1.33], [5.67, 7.79, 9.64], [1.94, 7.09, 4.2], [4.92, 6.34, 6.01], [4.78, 9.18, 7.59], [1.09, 4.7, 3.54], [7.0, 0.35, 1.49], [4.17, 6.55, 1.19], [3.4, 4.75, 7.05], [5.16, 8.65, 2.26], [3.1, 3.41, 4.44], [5.16, 6.84, 7.29], [4.23, 5.1, 5.94], [0.5, 2.79, 7.94], [8.96, 8.89, 5.15], [6.44, 9.12, 2.46], [0.61, 3.71, 4.92], [5.83, 8.14, 7.22], [5.94, 8.77, 8.59], [4.48, 6.34, 8.46], [6.37, 7.99, 4.78], [4.34, 7.21, 9.73], [3.51, 4.72, 2.56], [5.06, 7.12, 2.27], [9.79, 5.86, 5.3], [6.62, 7.13, 0.5]], "H": [[8.43, 8.88, 7.23], [2.1, 3.04, 2.52], [2.58, 7.11, 3.32], [0.14, 9.01, 5.41], [8.9, 8.45, 1.83]], "N": [[2.4, 9.75, 2.82], [2.16, 8.18, 5.12], [0.43, 0.3, 7.81], [8.71, 2.06, 3.32], [7.29, 4.72, 3.63], [6.85, 3.22, 1.52], [8.39, 1.9, 6.03], [4.51, 1.63, 2.36], [7.14, 4.39, 5.98], [3.37, 8.71, 7.72], [7.33, 3.84, 8.65], [9.5, 3.54, 0.8], [3.16, 1.54, 7.65], [8.72, 8.48, 9.37], [3.5, 0.25, 0.3], [5.17, 2.2, 9.57], [1.24, 1.08, 5.31], [8.78, 5.89, 8.44], [1.23, 5.51, 0.21], [5.73, 2.1, 6.92], [1.12, 7.34, 7.78], [3.97, 0.69, 5.06], [2.41, 2.92, 0.13], [8.63, 5.82, 1.38], [1.48, 8.52, 0.26], [0.33, 1.06, 0.98], [6.13, 2.4, 4.25], [6.29, 6.53, 1.71], [7.72, 1.25, 8.72]], "Si": [[7.36, 9.6, 9.51], [4.43, 2.04, 4.03], [4.47, 0.92, 6.71], [8.26, 6.87, 9.76], [6.41, 2.37, 8.46], [9.01, 1.52, 7.63], [9.65, 2.04, 4.8], [0.3, 4.95, 1.59], [2.72, 4.64, 9.81], [2.4, 9.83, 4.57], [6.84, 2.61, 5.77], [7.28, 3.08, 3.17], [0.68, 5.8, 8.44], [7.92, 4.04, 0.45], [8.77, 0.89, 2.04], [5.81, 1.86, 1.28], [8.21, 4.66, 7.36], [1.09, 9.48, 1.7], [3.07, 8.59, 9.45], [2.5, 7.55, 6.72], [1.55, 1.46, 7.07], [0.45, 8.69, 8.71], [3.52, 1.76, 9.33], [0.72, 2.46, 9.85], [3.89, 0.08, 1.96], [7.66, 6.34, 2.88]]}}, "density": {"method": "It's an input.", "g_per_cm3": 2.9}, "pressure": {"method": "The static pressure at that density, in r²SCAN+rVV10 by our DFT code.", "known_error": "It was within 1.5 GPa of VASP's in 19 films. It depends on the quench, and isn't a prediction of a deposited film's stress.", "gpa": 3.2}, "thermal_conductivity": {"method": "Calculated by the harmonic theory of Allen and Feldman, in r²SCAN+rVV10 without spin, by our plane-wave PAW DFT code. That relaxed the cell's atoms again at its volume, to 0.003 eV/Å, and found its force constants by perturbation theory, at 500 eV and the k-point (¼, ¼, ¼). They were interpolated to 4×4×4 wavevectors, with the long-ranged forces of the Born charges. A mode's diffusivity sums its couplings to the others by the heat flux, and we gave that sum's delta function a Gaussian's standard deviation of 2.2 meV, which is four spacings of the lower half of the modes. The modes have Bose–Einstein statistics, and the structure is frozen at every temperature. Anharmonicity, the long free paths of sound waves, any electrons' heat and a film's interfaces are left out.", "known_error": "It failed its check, and can read far too low. For 17 films of silicon nitride, silicon and carbon at room temperature, it gave a median 0.7 of the measured value, and 0.4 to 1.0 for eight in ten. It told them apart no better than one constant does. Hydrogenated silicon came out at a third of the measured value, and a bulk diamond-like carbon at under a tenth. Three carbon films read 0.8 to 1.5 at room temperature, and 0.4 to 0.9 at 100 K.", "cautions": ["Some of these results are doubtful; see the notes after them."], "at_300_k_w_per_m_k": 1.47, "along_x_y_and_z_at_300_k_w_per_m_k": [1.45, 1.08, 1.87], "by_temperature_w_per_m_k": {"100 K": 0.492, "150 K": 0.827, "200 K": 1.1, "250 K": 1.31, "300 K": 1.47, "400 K": 1.68, "500 K": 1.81, "600 K": 1.9}, "notes_on_the_results": {"cautions": ["In this cell, halving or doubling the Gaussian changes the value at 100 K by 21%."]}}, "dielectric_response": {"method": "Perturbation theory in r²SCAN+rVV10 by our DFT code, on a shifted 2×2×2 mesh, with the ions' part from the harmonic modes at Γ. One soft mode can dominate that part in a cell.", "known_error": "These weren't checked against measurements, and defect levels in a quenched cell's gap can inflate them. In 16 cells the electronic constant was a median 7% above that of a method in VASP, and the static one 11%.", "electronic_dielectric_constant": 7.53, "static_dielectric_constant": 12.0, "mean_born_charges_e": {"C": -0.31, "H": 0.11, "N": -2.71, "Si": 3.54}}, "notes_on_the_results": {"caution": ["Some or all of this glass's cells have partly unmixed, into domains about as wide as a cell. So the values can depend on the cell's size, and needn't be a uniform glass's."], "remarks": ["2 of the 6 melts ended with crystallites or stacked layers, and are left out."]}, "run_times": ["r²SCAN+rVV10 relaxation, perturbation theory with a field and Allen–Feldman sums in our DFT code (104 atoms): 550 s on 16 vCPUs (AMD EPYC)."]}